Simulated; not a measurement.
{"fragment": "CH3CHNCH3", "formula": "C3H7N", "face": "Ru(10-11)", "about": "Part of a network of reactions for the thermal atomic layer deposition of Ru on itself. The slab was cut from the crystal at rev-vdW-DF2's lattice (a = 2.711, c = 4.276 Å), and is 6.5 Å thick, with its lowest 50% of atoms held. In rev-vdW-DF2 its surface energy is 10% above that of the lowest face that was tried, (0001). In rev-vdW-DF2's tests of this slab with Cl, CO and an adatom, a finer k-mesh than the energies' moved an energy of adsorption by up to 0.02 eV (1.0%), a wider cell (where the site was the same) by 0.008 eV (0.4%), and more held layers by 0.09 eV (4.8%), where the percentages are of those energies' mean size.", "method": "Plane-wave PAW DFT. rev-vdW-DF2 made the structures and vibrations, from starts that learned potentials proposed, and r²SCAN+rVV10, optB88-vdW and RPBE are single points on those structures. optB88-vdW is close kin to rev-vdW-DF2, so their agreement shows little, and RPBE has no dispersion, so it binds large fragments too weakly. A star marks what is adsorbed. Each fragment is alone in its cell on a clean face, where a film that grows is crowded and rough. Energies are electronic, with no zero-point energy unless they say so. The slab is Ru56, with its lowest 28 atoms held, in a cell of 0.93 nm² by 22.5 Å, with a dipole correction. Its k-mesh is 2×2 shifted for structures and 3×3 for energies, which are extrapolated from a Gaussian smearing of 0.2 eV. Each energy had a search for lower electronic states. rev-vdW-DF2's also tested for a magnet, and the other methods have spin only where it found one. Free molecules and solids were relaxed in rev-vdW-DF2 too, in cells and meshes of their own, and each method has one cutoff for them and the slab. Atoms count as bonded within 1.22 times the sum of their covalent radii plus 0.1 Å, and hollows of different stacking aren't told apart. Wavenumbers are with the slab held still, so by the reduced mass the stretch of a bond to one of its atoms is too low, by up to about half where that atom is much the lighter.", "search": "The learned potential PET-MAD relaxed 112 starts, which were made by docking it at random sites. It then tried 64 changes to the lowest. Another learned potential relaxed 144 more starts. DFT relaxed 5 of the proposed structures.", "known_errors": ["Against 9 binding energies of H, O and small molecules on Ru, Rh and Ir, derived from measurements, the mean absolute error was 0.33 eV (29% of the mean size) in rev-vdW-DF2, 0.49 (43%) in r²SCAN+rVV10, 0.33 (29%) in optB88-vdW and 0.29 (25%) in RPBE. In rev-vdW-DF2, all of them were too strong. RPBE's error is mostly that of NH₃ and two alkanes, which it binds too weakly or not at all. In rev-vdW-DF2, 7 differences between them of over 0.2 eV (0.61 on average) were 25% off, and 100% had the right sign. So rev-vdW-DF2 missed our pass mark (0.2 eV and 25%, with differences under 50% off and 85% right in sign). Trends between faces are barely tested. No measured case had a halogen, a precursor or a large ligand, or was on Mo or a compound.", "A random 75 early fragments were searched again, about three times as hard and from another seed. In rev-vdW-DF2 that found a state over 0.1 eV lower (3% of a mean formation energy) in 6 of them, by at most 0.8 eV. The larger ones among them had had about 50 to 65 starts on PET-MAD, where later ones have 112."], "first_starts_that_became_something_else_on_PET-MAD": {"CH3CNCH3* + H*": 4}, "adsorption_energy_eV": {"reaction": "CH3CHNCH3(g) → CH3CHNCH3*", "rev-vdW-DF2": -2.28, "r²SCAN+rVV10": -2.59, "optB88-vdW": -2.15, "RPBE": -0.81, "range": "1.78 eV, 91% of their mean size (0.44 eV without RPBE)", "signs": "agree"}, "formation_energy_eV": {"reaction": "3 CH4(g) + NH3(g) → CH3CHNCH3* + 4 H2(g)", "rev-vdW-DF2": 1.18, "r²SCAN+rVV10": 1.31, "optB88-vdW": 1.26, "RPBE": 3.0, "range": "1.82 eV, 108% of their mean size (0.13 eV without RPBE)", "signs": "agree"}, "desorption": {"about": "Whole, by detailed balance with an ideal gas, assuming that every collision sticks with no barrier, on 15 sites a nm². It may react sooner. The adsorbate's atoms vibrate harmonically on a rigid slab, with imaginary modes and those under 50 cm⁻¹ raised to that, which understates the entropy of what is loosely bound.", "°C": [200, 300, 400], "rev-vdW-DF2_zero_point_change_on_adsorbing_eV": -0.02, "free_energy_of_adsorption_at_10_Pa_eV": {"rev-vdW-DF2": [-0.91, -0.62, -0.33], "r²SCAN+rVV10": [-1.23, -0.93, -0.64], "optB88-vdW": [-0.78, -0.49, -0.2], "RPBE": [0.56, 0.85, 1.14]}, "log10_rate_constant_per_s": {"rev-vdW-DF2": [-5.7, -1.5, 1.5], "r²SCAN+rVV10": [-9.0, -4.2, -0.9], "optB88-vdW": [-4.3, -0.3, 2.4], "RPBE": [10.0, 11.5, 12.5], "range": [19.0, 15.7, 13.4], "range_without_RPBE": [4.7, 3.9, 3.3]}}, "in_rev-vdW-DF2": {"bonded": "C to 1 Ru; H to 1 Ru (×2); C to 2 Ru; N to 2 Ru", "bonds_to_the_slab_Å": {"C1–Ru(s)": [2.4], "H4–Ru(s)": [1.93], "C5–Ru(s)": [2.14, 2.3], "H6–Ru(s)": [1.99], "N7–Ru(s)": [2.09, 2.1]}, "own_bonds_Å": {"C1–H4": 1.17, "C1–C5": 1.51, "C5–H6": 1.16, "C5–N7": 1.45, "N7–C8": 1.47}, "bader_charge_e": -0.47, "bader_charges_e": {"C1": -0.04, "C5": 0.1, "N7": -0.98, "C8": 0.31}, "work_function_eV": {"clean": 5.2, "with_it": 4.15}, "d_band_centre_of_the_bonded_atoms_when_clean_eV": -1.38, "largest_move_of_a_slab_atom_Å": 0.11, "wavenumbers_cm-1": "128 131 170 203 256 272 292 322 368 479 578 802 919 975 1016 1060 1082 1111 1151 1179 1290 1371 1384 1418 1429 1513 2240 2307 2901 2960 2968 3024 3041", "poses_and_their_eV_above_it_on_the_structures_mesh": [["C to 1 Ru; H to 1 Ru (×2); C to 2 Ru; N to 2 Ru", 0.0], ["C to 2 Ru; H to 1 Ru; N to 2 Ru", 0.02], ["C to 2 Ru; H to 1 Ru; N to 2 Ru", 0.13], ["C to 1 Ru; N to 2 Ru", 0.24]], "structure_Å": "C1 0.00 0.00 2.47; H2 -0.45 -0.73 3.16; H3 0.42 0.86 3.00; H4 -0.95 0.44 1.94; C5 0.99 -0.64 1.52; H6 2.05 -0.20 1.71; N7 1.05 -2.08 1.44; C8 1.28 -2.79 2.70; H9 2.20 -2.42 3.18; H10 0.44 -2.66 3.40; H11 1.40 -3.86 2.49; Ru(s) -0.42 0.15 0.11; Ru(s) 2.26 0.13 -0.24; Ru(s) 2.21 -2.58 -0.24; Ru(s) -0.45 -2.63 0.09"}, "run_times": ["a search for a fragment's poses with the learned potential PET-MAD (67 atoms): 550 s on 16 vCPUs (Intel Xeon).", "relaxations with a learned potential, and not DFT (67 atoms): 15 s on one shared H100.", "rev-vdW-DF2 relaxation of a slab, 6 runs (56 to 67 atoms): 27 to 266 s each on 16 vCPUs (AMD EPYC, Intel Xeon).", "rev-vdW-DF2 single point on a slab, with a search for lower electronic states, 4 runs (56 to 67 atoms): 19 to 406 s each on 16 vCPUs (AMD EPYC, Intel Xeon).", "r²SCAN+rVV10 single point on a slab, with a search for lower electronic states, 2 runs (56 to 67 atoms): 128 to 134 s each on 16 vCPUs (AMD EPYC).", "optB88-vdW single point on a slab, with a search for lower electronic states, 2 runs (56 to 67 atoms): 45 to 125 s each on 16 vCPUs (AMD EPYC, Intel Xeon).", "RPBE single point on a slab, with a search for lower electronic states, 2 runs (56 to 67 atoms): 65 to 76 s each on 16 vCPUs (Intel Xeon).", "rev-vdW-DF2 force constants of an adsorbate by finite differences in the DFT code, 2 runs (67 atoms): 466 to 512 s each on 16 vCPUs (AMD EPYC, Intel Xeon)."]}